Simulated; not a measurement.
{"formula": "Ag4GeSb3Te8", "space_group": "R-3m", "property": "electric field gradients and quadrupole couplings", "method": {"name": "r²SCAN+rVV10", "program": "dft", "known_error": "In our tests on 74 crystals, 83 quadrupole couplings of various elements lay typically 10% from the measured ones, and within 25% four times in five, though small ones can be far off."}, "notes": ["The gradients are for atoms at rest. Vzz is the tensor's principal value of largest size. A coupling is the size of eQVzz/h, for the isotope's tabulated quadrupole moment Q (Stone, IAEA, INDC(NDS)-0833, 2021). A site's number counts its element's sites in the structure's order.", "Spin–orbit coupling is left out, which can move the gradients at and beside Sb and Te. In our tests it moved some heavy elements' by next to nothing, and Bi's in Bi₂Se₃ by over half."], "caution": "Some of these results are doubtful; see the notes after them.", "values": {"sites": {"Ag1": {"Vzz_1e21_V_per_m2": 0.63, "asymmetry": 0.0}, "Ag2": {"Vzz_1e21_V_per_m2": 0.62, "asymmetry": 0.32}, "Ge": {"Vzz_1e21_V_per_m2": -0.14, "asymmetry": 0.0, "isotope": "73Ge", "quadrupole_coupling_size_MHz": 0.683, "highest_NQR_line_MHz": 0.114}, "Sb": {"Vzz_1e21_V_per_m2": 1.23, "asymmetry": 0.05, "Vzz_axis": "towards a neighbouring Te", "isotope": "121Sb", "quadrupole_coupling_size_MHz": 16.2, "highest_NQR_line_MHz": 4.86}, "Te1": {"Vzz_1e21_V_per_m2": null}, "Te2": {"Vzz_1e21_V_per_m2": -9.95, "asymmetry": 0.1}}}, "structure": {"cell": {"a": 8.544, "c": 20.531}, "sites": [["Ag", "3a", 0, 0, 0], ["Ag", "9e", 0.5, 0, 0], ["Ge", "3b", 0, 0, 0.5], ["Sb", "9d", 0.5, 0, 0.5], ["Te", "6c", 0, 0, 0.2545], ["Te", "18h", 0.1636, 0.8364, 0.5862]], "relaxed_in": "r²SCAN+rVV10", "starting_structure": "a calculated one from the Alexandria database"}, "ground_state": {"method": "r²SCAN+rVV10", "program": "dft", "energy_above_hull_meV_per_atom": 13, "magnetic_order": "none"}, "notes_on_the_results": {"notes": ["In 10²¹ V/m², Vzz comes out as +1.21 (asymmetry 0.00) at Te1. That isn't given as a value, since it changes much with the k-points.", "At Sb, a coarser mesh of k-points changes the gradient by 20%.", "Among the atoms of Sb, Vzz lies along 3 different directions.", "By Löwdin's projections, Sb's p orbital along the axis of Vzz holds 0.92 electrons, and the two across it 0.93 each on average. These counts move charge from anions to cations, so they compare only between sites with like neighbours, and to about 0.03 electron. In our tests an imbalance of under 0.2 electron followed the gradient poorly.", "At Ag1, Ag2, Ge and Te2, a coarser mesh of k-points may change the gradient by up to a quarter, or by 0.04 × 10²¹ V/m² where it is small."]}, "run_times": {"this_property": ["r²SCAN+rVV10 single point with electric field gradients, 2 runs (16 atoms): 22 s (448 k-points) and 27 s (6×6×6 k-mesh) on 16 vCPUs (Intel Xeon).", "r²SCAN+rVV10 single point (16 atoms, 8×8×8 k-mesh): 46 s on 16 vCPUs (Intel Xeon).", "Together these used 25 vCPU-minutes."]}}